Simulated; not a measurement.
{"formula": "InAlN2", "space_group": "Pna2_1", "property": "point defect", "of": {"defect": "Al on In's site"}, "method": {"name": "r²SCAN supercell at one k-point, searched from several starting structures in PBEsol, corrected for its size, and set against HSE06's band edges", "program": "VASP 6.6.1, with our DFT code for the band edges and the permittivity, and pydefect 0.10.1 for the correction", "known_error": "This sort of defect wasn't checked systematically, but donors' levels deeper than 0.1 eV were 0.4 eV from measured ones on average, and anion vacancies' 0.6 eV; formation energies were 0.5 eV off for Schottky and Frenkel pairs, nearly all in halides, and a like calculation of neutral oxygen vacancies was 0.8 eV off."}, "notes": ["Charges from +2 to −2 were calculated, in a supercell of 64 atoms whose images lie 10.3 Å apart. There, at one mean-value k-point, away from Γ, VASP relaxed 14 defect structures with PBEsol, and then, with r²SCAN, the best at each charge that the defect held. A relaxation stops, often at its first step in the second functional, once it is predicted to gain under 4 meV more in the first or 8 meV in the second, and that gain is counted. One that runs out of steps may have up to 50 meV left. The size correction (after Kumagai and Oba) uses a static permittivity of 9.7 to 11.2 by axis.", "An electron that might trap itself beside it wasn't sought. Only the nearest neighbours are listed, so longer bonds may be left out. HSE06 often makes so wide a gap too narrow, by a few tenths of an eV or, in the widest, by over 2 eV, so levels may lie further from one edge or both than is given, and one just inside the true gap may be missed. The edges' error also passes into the formation energies of charged states, and of those with a shallow or localised carrier.", "The remaining notes are on the crystal's structure and ground state.", "The gap in r²SCAN is typically 20 to 30% too narrow, by our tests."], "caution": "Some of these results are doubtful; see the notes after them.", "values": {"host_band_gap_eV": 2.78, "stable_charges": [0], "transition_levels": [], "formation_energy_with_fermi_level_at_valence_band_top_eV": {"0": 0.4}, "formation_energy_with_fermi_level_in_mid_gap_eV": 0.4, "growth_for_these_energies": {"chemical_potentials_from_elements_at_0_K_eV": {"Al": -3.06, "In": 0.0}, "in_equilibrium_with": ["the phases into which the crystal would decompose, in its place", "elemental In", "solid AlN from the Materials Project"]}}, "structure": {"cell": {"a": 5.714, "b": 6.646, "c": 5.359}, "sites": [["In", "4a", 0.0908, 0.1235, 0], ["Al", "4a", 0.0761, 0.6256, 0.0028], ["N", "4a", 0.0596, 0.6032, 0.3545], ["N", "4a", 0.1042, 0.147, 0.4061]], "relaxed_in": "r²SCAN", "starting_structure": "a calculated one from the Materials Project"}, "ground_state": {"method": "r²SCAN", "program": "our DFT code", "energy_above_hull_meV_per_atom": 14, "magnetic_order": "none"}, "notes_on_the_results": {"notes": ["Aligned by the mean electrostatic potential, HSE06's valence-band top lies 0.59 eV below r²SCAN's, and its conduction-band bottom 0.12 eV above r²SCAN's, whose gap is 2.07 eV with the supercell's settings. Unless it is said below, a deep level stays put while those edges move, so its depth changes by that edge's shift.", "The defect is neutral at every Fermi level, with no level in the gap.", "At a charge of 0, it has 4 N at 1.93 to 1.97 Å, where In had 4 N at 2.15 to 2.18 Å.", "By these energies the crystal can't form from N₂ at 1000 K and 1 bar (−1.03 eV for N), so, of the growths that its competing phases allow, the one that needs the least of that gas is taken, whether or not it is the best. These energies put the crystal 14 meV per atom above its competing phases of other formulas, which is within the functional's error, so it is taken as level with them, which narrows the chemical potentials' range or fixes them.", "With the Fermi level at the valence-band top, the formation energy is 1.66 eV at a charge of +2. By these runs that charge is never stable, and in a larger cell the defect may not keep it."]}, "run_times": {"this_property": ["Our DFT code, r²SCAN single point (16 atoms, 48 k-points): 12 s on 4 vCPUs (Intel Xeon 6975P-C).", "Our DFT code, HSE06 single point with band energies (16 atoms, 54 k-points, bands at 2 k-points): 54 s on 16 vCPUs (AMD EPYC).", "Our DFT code, r²SCAN single point with band energies (16 atoms, 108 k-points, bands at 4 k-points): 10 s on 4 vCPUs (AMD EPYC 9R45).", "Our DFT code, r²SCAN DFPT Γ-point phonons, permittivity and Born charges with their ground state (16 atoms, 72 k-points, further k-points of its own for the field's response): 5 s on one H100 GPU.", "pydefect, finite-size charge corrections, 15 runs: 2 to 3 s each on 4 vCPUs (AMD EPYC), summing to 31 s.", "Its runs, timed or not, include those on the perfect crystal, and any on an element, but not those behind its hull of competing phases."]}}